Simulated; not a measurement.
{"formula": "TiNbCo2", "space_group": "P4/mmm", "property": "optical response and colour of a metal", "method": {"name": "r²SCAN", "program": "dft", "known_error": "In our tests on 21 metals, its reflectance near 633 nm missed the measured one by 4 percentage points in the median, but by 19 to 28 in copper, TiN and AuAl₂, and in an earlier test by 38 in VN."}, "notes": ["The spectrum is that of independent particles, without local fields or spin–orbit coupling. The free electrons' damping isn't calculated, but taken as 0.1 eV. The transitions between bands are smeared by 0.1 eV, and their lifetimes, which would smooth peaks and dips, are left out.", "A reflectance is a flat surface's at normal incidence, and the colour is that of its mirror reflection in daylight. They and ε are means over polarisations. The film is free-standing and has that mean ε, and the sunlight is AM1.5G. The sphere is far smaller than the wavelength, and a value for a range is a mean over photon energy. The dip is the lowest clear local minimum from 390 to 750 nm, and its place is only rough.", "These are the figures of the magnetic order that is given, and can change much with that order. The plasma energy and colour can be far off if the moments are false.", "The lowest plasmon is taken as the first energy at which ε₁ rises through zero with an ε₂ under 2, or under 5 if that zero is sharp. The strongest peak of energy loss can lie far higher. Over 8 eV ε₁ often grazes zero, so the plasmon can be many eV wide, and another zero could have counted. Its energy hasn't been tested against measurement.", "The remaining notes are on the crystal's structure and ground state.", "r²SCAN puts the magnetic metals Cr, Fe and Co too low in energy beside many of their compounds, so one that has been made can seem unstable, most of all where that element is among its competing phases.", "r²SCAN can give a metal moments that are too large, or that the real one lacks, and can choose the wrong order."], "structure": {"cell": {"a": 3.032, "c": 6.087}, "sites": [["Ti", "1a", 0, 0, 0], ["Nb", "1b", 0, 0, 0.5], ["Co", "2h", 0.5, 0.5, 0.2388]], "relaxed_in": "r²SCAN", "starting_structure": "a calculated one from the Alexandria database"}, "values": {"unscreened_plasma_energy_of_free_electrons_eV": 4.25, "least_unscreened_plasma_energy_over_polarisations_eV": 4.03, "polarisation_of_plasmon_and_onset": "none, as they are those of the mean ε", "lowest_plasmon_eV": 16.25, "interband_onset_eV": null, "reflectance_percent": {"450 nm": 52, "550 nm": 49, "633 nm": 51, "650 nm": 51}, "permittivity_at_633_nm": {"ε1": 8.6, "ε2": 23}, "dip_in_reflectance": {"wavelength_nm": 530, "reflectance_percent": 49}, "interband_ε2": {"0.5 eV": 34, "0.75 eV": 31, "1 eV": 26, "1.25 eV": 22, "1.5 eV": 23, "2 eV": 22, "3 eV": 26, "5 eV": 10}, "colour_CIELAB": {"L*": 76, "a*": 2, "b*": -2, "C*": 3}, "sunlight_absorbed_by_an_opaque_piece_percent": 46, "daylight_through_a_10_nm_film_percent": 21, "width_of_hyperbolic_range_eV": 0.0, "absorption_of_a_small_sphere_in_water_um2_per_um3": {"400 to 700 nm": 9.0, "700 to 1350 nm": 4.9}, "mean_interband_ε2_from_800_to_2500_nm": 27}, "ground_state": {"method": "r²SCAN", "program": "dft", "energy_above_hull_meV_per_atom": 8, "magnetic_order": "ferromagnetic"}, "notes_on_the_results": {"notes": ["The free electrons' plasma energy is 4.25 eV (4.4 across c and 4.0 along c). The mean ε₁ first rises through zero at 1.01 eV, but with an ε₂ of 27 that is too damped to count as a plasmon. The lowest zero that is sharp, or has little loss, is the plasmon at 16.25 eV.", "Up to 8 eV, the mean ε₂ of the transitions between bands has a local peak of 26 at 3.1 eV. It is already over 1 at 0.3 eV, the lowest energy that is looked at, so no onset is given. A clear window, in which it stays under 1 just above the plasmon, is looked for only where the plasmon lies under 5 eV.", "The absorption of a small sphere of it in water has no strong, clear peak between 0.5 and 5 eV, but rises to 50 μm² per μm³ by 5 eV. The sphere's plasmon needs ε₁ near −3.5 and a small ε₂.", "From 0.93 eV to 1.13 eV, ε₁ is negative for one polarisation and positive for another. But to count as hyperbolic it has to be larger in size than ε₂ in both, and no such range is 0.05 eV wide. Within that stretch it comes nearest at 0.97 eV, where ε is −3.0 + 31i across c and 2.5 + 24i along c."]}, "run_times": {"this_property": ["r²SCAN single point with independent-particle optics (4 atoms, 3,872 k-points, 968-point k-mesh for the optics, 71 bands, k·p interpolation between the k-points, spin-polarised): 91 s on 4 vCPUs (AMD EPYC)."]}}